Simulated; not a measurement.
{"formula": "BaVN2", "space_group": "Cmce", "property": "dielectric response", "method": {"name": "r²SCAN perturbation theory, at 0 K", "program": "dft"}, "notes": ["In our tests on crystals that have gaps under 1.5 eV and no Pb or Bi, the electronic permittivity was up to 40% off.", "The indices and the reflectance, at normal incidence, hold well below the gap and above the vibrations, and the polarisability is by Clausius and Mossotti's relation. A single permittivity is a mean over directions, and the single index and the reflectance follow from the mean electronic permittivity. The principal indices are listed lowest first, and the birefringence is their spread.", "Tensors have x along a and y in the plane of a and b, and a Born tensor is that of the atom at its site's listed position, with a row for each direction of the field. An element's sites are numbered in the structure's order.", "The listed frequencies are harmonic, at Γ and transverse, with each degenerate set given once. Stability away from Γ wasn't calculated."], "caution": "Some of these results are doubtful; see the notes after them.", "structure": {"cell": {"a": 5.785, "b": 11.855, "c": 7.709}, "sites": [["Ba", "8f", 0, 0.1692, 0.0701], ["V", "8f", 0, 0.0549, 0.642], ["N", "8e", 0.25, 0.3838, 0.25], ["N", "8f", 0, 0.1032, 0.412]], "relaxed_in": "r²SCAN", "starting_structure": "a calculated one from the Materials Project"}, "values": {"static_permittivity": 24.5, "electronic_permittivity": 13.6, "ionic_permittivity": 10.9, "refractive_index": 3.69, "principal_refractive_indices": [2.906, 3.941, 4.099], "birefringence": 1.193, "reflectance_below_the_gap": 0.329, "electronic_polarisability_Å3_per_formula_unit": 12.7, "static_permittivity_tensor": [[31.7, 0, 0], [0, 16.7, 0], [0, 0, 25.1]], "electronic_permittivity_tensor": [[15.5, 0, 0], [0, 8.45, 0], [0, 0, 16.8]], "born_charges_e": [{"site": "Ba", "mean": 3.01, "tensor": [[2.74, 0, 0], [0, 3.13, -0.23], [0, 0.1, 3.15]]}, {"site": "V", "mean": 1.53, "tensor": [[3.94, 0, 0], [0, 0.55, 0.61], [0, 0.33, 0.1]]}, {"site": "N1", "mean": -2.49, "tensor": [[-4.36, 0, -1.4], [0, -1.22, 0], [-1.32, 0, -1.89]]}, {"site": "N2", "mean": -2.05, "tensor": [[-2.31, 0, 0], [0, -2.47, 0.62], [0, 0.81, -1.37]]}], "infrared_active_frequencies_cm-1": [80, 103, 119, 128, 140, 198, 205, 210, 366, 369, 405, 437, 528, 712, 724, 746, 834], "permittivity_that_each_adds": [0.0, 4.0, 0.25, 2.26, 1.72, 0.02, 0.58, 0.18, 0.48, 0.16, 0.02, 0.02, 0.02, 0.88, 0.06, 0.16, 0.08], "other_optical_frequencies_cm-1": [64, 83, 95, 97, 107, 110, 112, 127, 139, 167, 203, 220, 241, 332, 339, 339, 342, 344, 424, 540, 542, 548, 549, 582, 672, 702, 712, 840], "highest_polar_longitudinal_frequency_cm-1": 840}, "ground_state": {"method": "r²SCAN", "program": "dft", "energy_above_hull_meV_per_atom": 25, "magnetic_order": "none"}, "notes_on_the_results": {"notes": ["The k-mesh may be coarse for the vibrations. It wasn't refined further, since a small error in their forces would change the static permittivity by under 4%.", "The least direct gap is only 0.52 eV in r²SCAN, whose gaps are usually too narrow, so the electronic permittivity and the figures that grow with it may be too large. In our tests r²SCAN's ε∞ was 7% above measurement in GaAs, but 29% in Cu₂O, whose band edge has d states.", "Of the 10.9 that the ions add to the mean permittivity, 4.00 comes from the vibration at 103 cm⁻¹ (kinetic energy 37% V, 36% Ba and 27% N), 2.26 from that at 128 cm⁻¹ (47% V, 34% Ba and 20% N) and 1.72 from that at 140 cm⁻¹ (38% Ba, 35% V and 26% N). The polar vibrations' mean frequency, weighted by what each adds and taken over inverse squares, is 130 cm⁻¹.", "The lowest optical vibration's kinetic energy is 81% Ba and 11% N, and the highest one's 95% N.", "The structure's symmetry forbids piezoelectricity.", "The remaining notes are on the crystal's structure and ground state.", "In r²SCAN, a gap as narrow as this crystal's is often half the real one, or less."], "on_the_method": {"known_error": "In our tests against measurements, in r²SCAN, electronic permittivities over 5, in transition metals' compounds, were typically 16% too high (12 crystals), and static ones from 20 to 40 were 16% off (20, mostly measured at room temperature)."}}, "run_times": {"this_property": ["r²SCAN DFPT Γ-point phonons, permittivity and Born charges with their ground state (16 atoms, 160 k-points, further k-points of its own for the field's response): 85 s on 16 vCPUs (AMD EPYC)."]}}